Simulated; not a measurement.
{"formula": "Pd16S7", "space_group": "I-43m", "property": "surface energy and work function", "of": {"face": "(1 1 1)", "terminations": ["3 Pd, with 3 S at 0.60 Å and 9 Pd at 1.02 Å beneath it as cut", "S, with Pd at 0.95 Å beneath it as cut"]}, "method": {"name": "r²SCAN on a slab", "program": "dft", "known_error": "In our r²SCAN tests, work functions were 0.2 eV too low on average and up to 0.7 (37 faces of 16 crystals), and five elements' mean surface energies within 21% of measurement; compounds' are untested."}, "notes": ["The surface stress is rough: in our test on one face of a metal, it went from 0.8 to 1.9 N/m with the mesh and the thickness.", "The cut isn't flat, but goes round some atoms.", "The cut breaks 15.0 Pd–Pd (2.79 to 2.80 Å) and 8.6 Pd–S (2.27 to 2.50 Å) bonds per nm², for the two new faces together.", "The slab's two sides differ, so its energy and stress are their means, and any pair of numbers is in the order of the terminations.", "The slab is bare and stoichiometric. A learned potential (PET-OMat) chose its cut and starting positions, from which r²SCAN relaxed it, with its middle held. A reconstruction may have been missed, and no other thickness was tried."], "values": {"mean_surface_energy_J_per_m2": 1.07, "work_function_eV": [5.11, 5.25], "mean_tensile_surface_stress_averaged_over_directions_N_per_m": 0.5, "outer_atoms_move_out_from_slab_middle_A": [{"Pd": -0.52}, {"S": -0.21}]}, "structure": {"cell": {"a": 8.986}, "sites": [["Pd", "8c", 0.1159, 0.1159, 0.1159], ["Pd", "24g", 0.1692, 0.1692, 0.4175], ["S", "6b", 0, 0.5, 0.5], ["S", "8c", 0.3438, 0.3438, 0.3438]], "relaxed_in": "r²SCAN", "starting_structure": "a measured one from the Crystallography Open Database", "slab": {"atoms": 92, "thickness_A": 10.4, "surface_cell": {"a": 12.71, "b": 12.71, "gamma": 60.0}}}, "ground_state": {"method": "r²SCAN", "program": "dft", "energy_above_hull_meV_per_atom": 0, "magnetic_order": "none"}, "notes_on_the_results": {"notes": ["Another cut of this face gives 1.08 J/m², as the mean of its two sides."]}, "run_times": {"this_property": ["The learned potential PET-OMat, first guess at the structure, which DFT may not use (23 atoms): 7 s on 4 vCPUs (AMD EPYC).", "The learned potential PET-OMat, screening and relaxations of candidate slabs, 4 runs: from 1.7 min (at most 112 atoms, 1 face) to 5.2 min (at most 112 atoms, 5 faces) on 16 vCPUs (AMD EPYC), summing to 13 min.", "r²SCAN relaxation in a fixed cell, 7 runs (cell with vacuum): from 63 s (46 atoms, 25 k-points, 5 steps) to 4.8 min (69 atoms, 25 k-points, 8 steps) on 16 vCPUs (AMD EPYC), summing to 20 min.", "r²SCAN single point, 11 runs: from 58 s (23 atoms, 625 k-points) to 3.9 min (46 atoms, 385 k-points) on 16 vCPUs (AMD EPYC), summing to 26 min.", "Together these used 16 vCPU-hours.", "These runs were for 7 cuts of its faces together."]}}